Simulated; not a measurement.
{"material": "amorphous SiO₂/largely crystalline HfO₂ with an oxide layer of 50% Al and 50% Ga", "family": "dipole layers between amorphous silica and largely crystalline hafnia", "design": {"dopant": "Ga", "codopant": "Al", "share": 50}, "added_cations_1e14_per_cm2": {"Al": 3.63, "Ga": 3.63}, "method": "Learned potentials made this structure. NEP89 quenched the two films, and PET-MAD relaxed them, and then, with every mass set to 25 u, melted the middle of the stack at 5000 K, held it at 3200 K for 4.5 ps, cooled it to 1400 K in 9 ps and then to 100 K, and relaxed it. r²SCAN at 500 eV (PAW, Γ point, dipole correction) then relaxed it for up to 12 steps, towards 0.12 eV/Å. Atoms tagged 0 stayed where the potentials put them, and those tagged 2 moved as one body. The undoped stacks' and crystalline oxides' values were calculated beforehand in the DFT code, with the same PAW files. A threshold shift is the vacuum step of a blank, which is the same stack with a layer of HfO₂, less this stack's.", "check_against_measurements": "This method missed its check: for six elements, differences between mean shifts were 0.32 V off, where 0.25 was allowed and predicting no change gives 0.44. That supports a large change's direction, and not its size. The other quantities are unchecked. Measured with Al alone, in other stacks: +40 mV for each 10¹⁴/cm² (Suarez-Segovia et al., IEEE Electron Device Letters), and +0.12 V for 0.56 nm of its oxide (Zheng et al., IEEE Transactions on Electron Devices, 2022). No measured shift was compared for Ga.", "limits": "There is no silicon channel, gate metal or fixed charge, and the layer was put at the interface by hand. The potentials have no explicit long-range electrostatics. PET-MAD's energies favour large dipoles more than r²SCAN's do, so it probably exaggerates differences between layers. The slab's free faces can set its gap. The melt's height is fixed by an assumed volume for each oxide, which the added thickness mostly repeats.", "note": "This is one small glass. Its step scatters from glass to glass by 0.6 to 1.2 V, depending on the layer, so only the mean of many is a prediction. A state's shares are as the DFT code divides it among the atoms, and another division would give other shares.", "zero_of_the_shifts": "The blank only adds HfO₂ to HfO₂, which should shift nothing, yet its vacuum step lies 0.26 ± 0.05 V from that of the stack with no layer, for an unknown cause. So the zero of these shifts is unsure by about that much, and those from the blank were mostly more negative than the measured ones.", "threshold_shift_of_all_cells_V": {"mean": 0.173, "standard_error": 0.076, "cells": 128, "mean_from_the_stack_with_no_layer": 0.437}, "r2SCAN": {"vacuum_step_hafnia_less_silica_eV": -1.361, "slab_gap_eV": 4.135, "highest_filled_state_shares": {"Si": 0.0, "O": 0.94, "Hf": 0.03, "Al": 0.01, "Ga": 0.02}, "lowest_empty_state_shares": {"Si": 0.0, "O": 0.39, "Hf": 0.61, "Al": 0.0, "Ga": 0.0}, "threshold_shift_V": 0.51, "largest_force_left_eV_per_angstrom": 0.379, "dopants": {"Al": {"effective_coordination_number": 4.3, "oxygen_bond_angstrom": 1.797, "share_of_its_oxygens_on_Si": 0.27, "share_of_its_oxygens_on_Hf": 0.53}, "Ga": {"effective_coordination_number": 3.98, "oxygen_bond_angstrom": 1.85, "share_of_its_oxygens_on_Si": 0.21, "share_of_its_oxygens_on_Hf": 0.64}}, "Si_O_Si_bridges": 45, "oxygens_on_one_Si": 6, "O_O_bonds": 0}, "structure_from_the_learned_potentials": {"cell_angstrom": [10.5, 10.5, 28.0], "elements": "Si O Si O O O O O O Si O O O O Si Si O Si O Si O O O O Si O Si Si O O Si O O Si Si Si O O O Si O Si O O O Si Si Si Si O O O O O O O O O O O Si Si O O Si O O Si O O O O O O O Hf Hf O O Hf O O O Hf O O Hf O Hf O O Hf O Hf O O Hf Hf O O Hf O O Hf O O O O Hf Hf Hf O O O O O Hf O Hf O O O O O O O O Hf Hf O O O Hf Hf Hf O O O O O O Hf Hf O O O Al O O O O O Al O Ga Ga Al O O Ga Ga Al O O", "tags": "00010100001101010001111001111001111101100101001000011001000111011110001111212111112121212121211111221211212122221112212222211211122122121222122211111111111111111111", "positions_angstrom": [[9.522, 5.212, 6.224], [1.116, 10.161, 7.434], [8.882, 2.516, 6.217], [1.563, 0.133, 13.578], [2.77, 6.05, 5.391], [8.218, 3.47, 12.083], [8.828, 3.955, 5.44], [6.67, 3.954, 8.79], [2.35, 8.626, 5.509], [1.227, 9.735, 5.845], [0.596, 8.168, 12.685], [8.465, 8.197, 12.403], [7.623, 1.512, 5.95], [4.198, 8.385, 9.769], [9.323, 7.994, 6.164], [3.406, 4.422, 8.965], [2.025, 3.406, 5.129], [4.542, 7.228, 8.674], [2.175, 1.933, 7.18], [1.789, 1.749, 13.46], [8.479, 1.17, 10.452], [0.919, 1.806, 9.47], [2.094, 2.086, 11.875], [5.944, 7.46, 7.856], [6.15, 8.318, 6.476], [6.144, 9.535, 12.992], [9.823, 7.408, 11.979], [10.466, 8.231, 9.151], [2.886, 0.138, 9.107], [8.635, 5.38, 7.591], [1.447, 2.0, 5.722], [7.23, 9.351, 10.447], [6.195, 2.253, 10.745], [6.937, 8.537, 11.894], [9.391, 4.473, 11.448], [1.392, 2.863, 10.642], [1.71, 0.561, 5.002], [4.263, 3.087, 9.233], [6.026, 7.204, 11.88], [3.375, 7.465, 5.96], [9.518, 6.581, 5.381], [7.589, 1.988, 11.52], [7.717, 8.217, 6.056], [4.296, 5.749, 9.31], [3.365, 7.484, 7.585], [2.111, 4.739, 6.105], [2.792, 9.208, 9.873], [8.258, 4.146, 8.567], [6.875, 0.624, 7.116], [3.033, 4.495, 7.401], [9.944, 7.774, 7.67], [4.317, 4.058, 15.892], [0.167, 3.541, 11.422], [5.924, 9.937, 6.568], [8.842, 2.826, 7.815], [9.818, 9.652, 9.605], [4.935, 7.755, 5.504], [0.576, 4.932, 6.604], [10.242, 9.147, 5.475], [1.566, 8.301, 9.305], [8.33, 10.258, 9.608], [5.789, 2.67, 9.22], [5.98, 1.523, 8.108], [8.231, 6.433, 16.114], [1.9, 9.188, 12.864], [8.899, 4.624, 9.944], [9.97, 7.259, 10.358], [1.67, 0.915, 8.332], [10.326, 1.927, 5.845], [8.086, 10.448, 7.961], [2.143, 4.136, 9.94], [2.457, 9.551, 11.396], [0.541, 2.459, 14.191], [4.984, 3.422, 19.11], [1.414, 4.525, 22.994], [10.119, 7.494, 18.805], [8.42, 5.97, 21.464], [3.76, 5.504, 13.278], [8.343, 6.177, 19.151], [8.647, 4.922, 17.351], [6.502, 4.946, 13.714], [1.491, 1.136, 19.176], [6.663, 2.134, 20.988], [10.068, 2.192, 18.829], [1.408, 2.081, 22.931], [5.882, 6.496, 17.298], [3.163, 3.377, 22.57], [1.466, 6.214, 19.346], [6.664, 3.384, 22.574], [1.526, 4.7, 15.609], [4.918, 9.775, 22.99], [3.331, 2.255, 18.904], [10.161, 7.377, 20.973], [3.141, 7.613, 18.863], [6.64, 8.853, 17.059], [6.708, 3.99, 17.375], [8.422, 10.146, 17.344], [4.994, 10.176, 17.526], [6.668, 10.104, 21.177], [8.42, 9.782, 22.988], [6.774, 2.447, 18.809], [3.168, 4.848, 21.178], [3.07, 6.302, 17.335], [6.627, 7.576, 18.869], [10.164, 10.103, 21.167], [8.539, 3.483, 18.978], [3.162, 2.127, 20.983], [8.172, 10.288, 15.385], [4.918, 0.718, 21.468], [10.167, 8.63, 22.556], [1.415, 0.715, 21.456], [10.156, 2.131, 20.977], [4.94, 8.735, 19.007], [8.945, 3.844, 15.39], [5.505, 7.417, 14.549], [8.416, 2.089, 22.94], [4.918, 5.966, 21.467], [9.601, 5.798, 12.346], [3.169, 8.629, 22.561], [6.678, 7.382, 20.982], [3.171, 7.375, 20.978], [3.169, 10.1, 21.17], [4.912, 4.527, 22.998], [3.132, 8.573, 13.678], [8.362, 8.706, 18.912], [1.417, 7.334, 22.926], [4.871, 0.864, 19.314], [1.26, 10.042, 17.717], [7.444, 3.396, 14.177], [8.427, 7.338, 22.939], [6.666, 4.854, 21.185], [3.71, 1.384, 17.051], [8.415, 0.722, 21.462], [1.416, 5.961, 21.46], [4.725, 4.918, 17.719], [4.91, 2.084, 22.944], [5.059, 10.231, 15.272], [4.922, 7.334, 22.937], [8.417, 4.532, 22.995], [10.166, 4.848, 21.174], [4.811, 6.2, 19.422], [6.672, 8.632, 22.566], [10.163, 3.378, 22.566], [1.418, 9.775, 22.981], [10.432, 6.048, 17.445], [6.114, 2.118, 14.963], [0.201, 3.507, 15.537], [1.337, 8.766, 19.204], [10.241, 8.87, 17.215], [3.105, 2.418, 14.213], [2.634, 3.929, 18.174], [7.46, 1.459, 13.025], [5.369, 6.175, 13.208], [10.163, 0.88, 17.302], [3.071, 4.594, 14.621], [6.748, 0.326, 14.453], [4.749, 8.953, 14.098], [3.077, 9.261, 17.347], [6.692, 0.94, 17.458], [6.728, 7.317, 15.885], [4.38, 2.207, 15.54], [1.561, 5.24, 17.541], [0.039, 3.548, 17.35], [8.466, 0.956, 19.279]]}, "structure_after_r2SCAN": {"cell_angstrom": [10.5, 10.5, 28.0], "elements": "Si O Si O O O O O O Si O O O O Si Si O Si O Si O O O O Si O Si Si O O Si O O Si Si Si O O O Si O Si O O O Si Si Si Si O O O O O O O O O O O Si Si O O Si O O Si O O O O O O O Hf Hf O O Hf O O O Hf O O Hf O Hf O O Hf O Hf O O Hf Hf O O Hf O O Hf O O O O Hf Hf Hf O O O O O Hf O Hf O O O O O O O O Hf Hf O O O Hf Hf Hf O O O O O O Hf Hf O O O Al O O O O O Al O Ga Ga Al O O Ga Ga Al O O", "tags": "00010100001101010001111001111001111101100101001000011001000111011110001111212111112121212121211111221211212122221112212222211211122122121222122211111111111111111111", "positions_angstrom": [[9.522, 5.212, 6.224], [1.116, 10.161, 7.434], [8.882, 2.516, 6.217], [1.689, -0.149, 13.561], [2.77, 6.05, 5.391], [8.248, 3.357, 12.054], [8.828, 3.955, 5.44], [6.67, 3.954, 8.79], [2.35, 8.626, 5.509], [1.227, 9.735, 5.845], [0.594, 7.992, 12.63], [8.468, 8.09, 12.279], [7.623, 1.512, 5.95], [4.226, 8.409, 9.743], [9.323, 7.994, 6.164], [3.408, 4.405, 8.965], [2.025, 3.406, 5.129], [4.542, 7.228, 8.674], [2.175, 1.933, 7.18], [1.798, 1.441, 13.217], [8.485, 1.092, 10.41], [0.808, 1.812, 9.365], [2.016, 1.787, 11.639], [5.944, 7.46, 7.856], [6.15, 8.318, 6.476], [6.081, 9.28, 12.679], [9.821, 7.274, 11.911], [10.492, 8.188, 9.14], [2.866, 0.152, 9.135], [8.635, 5.38, 7.591], [1.447, 2.0, 5.722], [7.274, 9.2, 10.267], [6.227, 2.199, 10.744], [6.974, 8.321, 11.644], [9.392, 4.356, 11.459], [1.346, 2.793, 10.563], [1.71, 0.561, 5.002], [4.286, 3.088, 9.244], [6.172, 6.919, 11.56], [3.375, 7.465, 5.96], [9.518, 6.581, 5.381], [7.637, 1.915, 11.509], [7.717, 8.217, 6.056], [4.263, 5.755, 9.313], [3.365, 7.484, 7.585], [2.111, 4.739, 6.105], [2.794, 9.184, 9.832], [8.258, 4.146, 8.567], [6.875, 0.624, 7.116], [3.033, 4.495, 7.401], [9.944, 7.774, 7.67], [4.412, 3.736, 15.443], [0.234, 3.506, 11.462], [5.924, 9.937, 6.568], [8.842, 2.826, 7.815], [9.866, 9.61, 9.606], [4.935, 7.755, 5.504], [0.576, 4.932, 6.604], [10.242, 9.147, 5.475], [1.593, 8.259, 9.251], [8.372, 10.2, 9.564], [5.81, 2.657, 9.238], [5.98, 1.523, 8.108], [8.472, 6.234, 15.677], [1.929, 8.925, 12.786], [8.963, 4.538, 9.933], [10.01, 7.162, 10.296], [1.67, 0.915, 8.332], [10.326, 1.927, 5.845], [8.086, 10.448, 7.961], [2.132, 4.066, 9.91], [2.451, 9.438, 11.36], [0.555, 2.094, 13.958], [5.236, 3.072, 18.482], [1.592, 4.171, 22.526], [10.321, 7.214, 18.349], [8.597, 5.616, 20.996], [3.908, 5.168, 12.797], [8.537, 5.843, 18.727], [8.847, 4.701, 16.892], [6.56, 4.693, 13.62], [1.654, 0.814, 18.735], [6.84, 1.78, 20.52], [10.233, 1.879, 18.378], [1.586, 1.728, 22.464], [6.211, 6.028, 16.86], [3.341, 3.023, 22.102], [1.643, 5.869, 18.876], [6.842, 3.03, 22.107], [1.69, 4.418, 15.188], [5.095, 9.422, 22.523], [3.505, 1.943, 18.473], [10.339, 7.023, 20.505], [3.306, 7.281, 18.416], [6.776, 8.472, 16.675], [6.974, 3.49, 16.507], [8.625, 9.775, 16.868], [5.148, 9.789, 17.12], [6.845, 9.75, 20.71], [8.598, 9.428, 22.521], [6.971, 2.033, 18.302], [3.345, 4.494, 20.711], [3.257, 5.973, 16.877], [6.818, 7.207, 18.421], [10.342, 9.749, 20.699], [8.656, 3.151, 18.414], [3.34, 1.773, 20.515], [8.227, 9.82, 14.958], [5.095, 0.365, 21.001], [10.345, 8.277, 22.089], [1.593, 0.362, 20.988], [10.334, 1.777, 20.509], [5.114, 8.367, 18.596], [9.164, 3.624, 15.076], [5.59, 7.091, 14.202], [8.593, 1.735, 22.472], [5.095, 5.612, 20.999], [9.583, 5.704, 12.316], [3.346, 8.275, 22.093], [6.855, 7.028, 20.514], [3.349, 7.022, 20.51], [3.347, 9.746, 20.702], [5.089, 4.174, 22.531], [3.147, 8.19, 13.506], [8.552, 8.364, 18.444], [1.595, 6.98, 22.458], [5.056, 0.551, 18.847], [1.479, 9.761, 17.247], [7.327, 3.164, 14.384], [8.605, 6.984, 22.471], [6.844, 4.501, 20.717], [3.642, 0.966, 16.66], [8.593, 0.369, 20.994], [1.594, 5.608, 20.992], [4.85, 4.622, 17.221], [5.088, 1.73, 22.476], [5.13, 9.803, 15.004], [5.1, 6.981, 22.469], [8.594, 4.178, 22.528], [10.344, 4.495, 20.707], [4.978, 5.843, 18.948], [6.85, 8.278, 22.099], [10.34, 3.024, 22.098], [1.596, 9.422, 22.513], [10.624, 5.783, 16.979], [5.976, 1.671, 14.626], [0.365, 3.243, 15.199], [1.515, 8.464, 18.747], [10.454, 8.588, 16.758], [3.124, 2.187, 13.846], [2.854, 3.631, 17.77], [7.606, 1.267, 12.965], [5.506, 5.858, 12.856], [10.317, 0.596, 16.847], [3.188, 4.294, 14.147], [6.778, 0.002, 14.13], [4.778, 8.595, 13.811], [3.253, 8.858, 16.933], [6.867, 0.551, 16.987], [6.918, 7.018, 15.431], [4.3, 1.869, 15.206], [1.716, 4.893, 17.12], [0.344, 3.305, 17.025], [8.628, 0.628, 18.826]]}, "run_times": ["melt and quench of 2 cells with the learned potential PET-MAD, 64 runs (164 atoms): 2,013 to 5,082 s each on 4 vCPUs (AMD EPYC, Intel Xeon).", "r²SCAN relaxation, 128 runs (164 atoms): 107 to 628 s each on 16 vCPUs (AMD EPYC, Intel Xeon).", "HSE06 single point, 4 runs (164 atoms): 346 to 918 s each on 16 vCPUs (AMD EPYC, Intel Xeon)."]}